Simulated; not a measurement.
{"formula": "Y2Pd9Sb", "space_group": "P4/mmm", "property": "optical response and colour of a metal", "method": {"name": "r²SCAN", "program": "dft", "known_error": "In our tests on 21 metals, its reflectance near 633 nm missed the measured one by 4 percentage points in the median, but by 19 to 28 in copper, TiN and AuAl₂, and in an earlier test by 38 in VN."}, "notes": ["The spectrum is that of independent particles, without local fields or spin–orbit coupling. The free electrons' damping isn't calculated, but taken as 0.1 eV. The transitions between bands are smeared by 0.1 eV, and their lifetimes, which would smooth peaks and dips, are left out.", "A reflectance is a flat surface's at normal incidence, and the colour is that of its mirror reflection in daylight. They and ε are means over polarisations. The film is free-standing and has that mean ε, and the sunlight is AM1.5G. The sphere is far smaller than the wavelength, and a value for a range is a mean over photon energy. The dip is the lowest clear local minimum from 390 to 750 nm, and its place is only rough.", "The lowest plasmon is taken as the first energy at which ε₁ rises through zero with an ε₂ under 2, or under 5 if that zero is sharp."], "values": {"unscreened_plasma_energy_of_free_electrons_eV": 2.84, "least_unscreened_plasma_energy_over_polarisations_eV": 2.26, "polarisation_of_plasmon_and_onset": "across c", "lowest_plasmon_eV": null, "interband_onset_eV": null, "reflectance_percent": {"450 nm": 53, "550 nm": 53, "633 nm": 50, "650 nm": 50}, "permittivity_at_633_nm": {"ε1": 5.9, "ε2": 21}, "dip_in_reflectance": {"wavelength_nm": 630, "reflectance_percent": 50}, "interband_ε2": {"0.5 eV": 51, "0.75 eV": 46, "1 eV": 40, "1.25 eV": 26, "1.5 eV": 23, "2 eV": 21, "3 eV": 19, "5 eV": 9.0}, "colour_CIELAB": {"L*": 77, "a*": -1, "b*": -1, "C*": 1}, "sunlight_absorbed_by_an_opaque_piece_percent": 45, "daylight_through_a_10_nm_film_percent": 20, "width_of_hyperbolic_range_eV": 0.0, "absorption_of_a_small_sphere_in_water_um2_per_um3": {"400 to 700 nm": 12, "700 to 1350 nm": 5.1}, "mean_interband_ε2_from_800_to_2500_nm": 36}, "structure": {"cell": {"a": 4.076, "c": 12.163}, "sites": [["Y", "2g", 0, 0, 0.3333], ["Pd", "1c", 0.5, 0.5, 0], ["Pd", "2e", 0, 0.5, 0.5], ["Pd", "2h", 0.5, 0.5, 0.3274], ["Pd", "4i", 0, 0.5, 0.159], ["Sb", "1a", 0, 0, 0]], "relaxed_in": "r²SCAN", "starting_structure": "a calculated one from the Alexandria database"}, "ground_state": {"method": "r²SCAN", "program": "dft", "energy_above_hull_meV_per_atom": 12, "magnetic_order": "none"}, "notes_on_the_results": {"notes": ["The free electrons' plasma energy is 2.84 eV (3.1 across c and 2.3 along c). The plasmon is given for light polarised across c, where the crystal conducts best. That polarisation's ε₁ first rises through zero at 0.58 eV, but with an ε₂ of 42 that is too damped to count as a plasmon. That polarisation has no plasmon up to 24 eV.", "Up to 8 eV, the mean ε₂ of the transitions between bands has a local peak of 11 at 4.2 eV. For light polarised across c, the ε₂ of the transitions between bands is already over 1 at 0.3 eV, the lowest energy that is looked at, so no onset is given.", "At 633 nm, depending on the polarisation, it reflects 52% across c and 45% along c, a contrast of 8 points by the unrounded values.", "Between 0.5 and 5 eV, a small sphere of it in water absorbs with its most prominent peak at 3.65 eV, where its cross-section for each volume is 45 μm² per μm³ and ε is −2.9 + 7.6i for the polarisation that absorbs most. By 5 eV that cross-section has risen further, to 59. The sphere's plasmon needs ε₁ near −3.5 and a small ε₂.", "From 0.92 eV to 1.68 eV, ε₁ is negative for one polarisation and positive for another, and that is the widest of several such stretches. But to count as hyperbolic it has to be larger in size than ε₂ in both, and no such range is 0.05 eV wide. Within that stretch it comes nearest at 1.30 eV, where ε is 6.8 + 24i across c and −7.4 + 26i along c."]}, "run_times": {"this_property": ["r²SCAN single point with independent-particle optics (12 atoms, 288 k-points, 217 bands, k·p interpolation between the k-points): 3.7 min on 4 vCPUs (AMD EPYC)."]}}